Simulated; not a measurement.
{"material": "amorphous SiO₂/largely crystalline HfO₂ with an oxide layer of 75% Ta and 25% Al", "family": "dipole layers between amorphous silica and largely crystalline hafnia", "design": {"dopant": "Al", "codopant": "Ta", "share": 75}, "added_cations_1e14_per_cm2": {"Al": 1.81, "Ta": 5.44}, "method": "Learned potentials made this structure. NEP89 quenched the two films, and PET-MAD relaxed them, and then, with every mass set to 25 u, melted the middle of the stack at 5000 K, held it at 3200 K for 4.5 ps, cooled it to 1400 K in 9 ps and then to 100 K, and relaxed it. r²SCAN at 500 eV (PAW, Γ point, dipole correction) then relaxed it for up to 12 steps, towards 0.12 eV/Å. Atoms tagged 0 stayed where the potentials put them, and those tagged 2 moved as one body. The undoped stacks' and crystalline oxides' values were calculated beforehand in the DFT code, with the same PAW files. A threshold shift is the vacuum step of a blank, which is the same stack with a layer of HfO₂, less this stack's.", "check_against_measurements": "This method missed its check: for six elements, differences between mean shifts were 0.32 V off, where 0.25 was allowed and predicting no change gives 0.44. That supports a large change's direction, and not its size. The other quantities are unchecked. Measured with Al alone, in other stacks: +40 mV for each 10¹⁴/cm² (Suarez-Segovia et al., IEEE Electron Device Letters), and +0.12 V for 0.56 nm of its oxide (Zheng et al., IEEE Transactions on Electron Devices, 2022).", "limits": "There is no silicon channel, gate metal or fixed charge, and the layer was put at the interface by hand. The potentials have no explicit long-range electrostatics. PET-MAD's energies favour large dipoles more than r²SCAN's do, so it probably exaggerates differences between layers. The slab's free faces can set its gap. The melt's height is fixed by an assumed volume for each oxide, which the added thickness mostly repeats.", "note": "This is one small glass. Its step scatters from glass to glass by 0.6 to 1.2 V, depending on the layer, so only the mean of many is a prediction. A state's shares are as the DFT code divides it among the atoms, and another division would give other shares.", "zero_of_the_shifts": "The blank only adds HfO₂ to HfO₂, which should shift nothing, yet its vacuum step lies 0.26 ± 0.05 V from that of the stack with no layer, for an unknown cause. So the zero of these shifts is unsure by about that much, and those from the blank were mostly more negative than the measured ones.", "threshold_shift_of_all_cells_V": {"mean": 0.017, "standard_error": 0.079, "cells": 126, "mean_from_the_stack_with_no_layer": 0.278}, "r2SCAN": {"vacuum_step_hafnia_less_silica_eV": -1.146, "slab_gap_eV": 3.68, "highest_filled_state_shares": {"O": 0.96, "Si": 0.0, "Hf": 0.04, "Ta": 0.0, "Al": 0.0}, "lowest_empty_state_shares": {"O": 0.38, "Si": 0.0, "Hf": 0.36, "Ta": 0.26, "Al": 0.0}, "threshold_shift_V": -0.481, "largest_force_left_eV_per_angstrom": 0.089, "dopants": {"Al": {"effective_coordination_number": 4.25, "oxygen_bond_angstrom": 1.797, "share_of_its_oxygens_on_Si": 0.33, "share_of_its_oxygens_on_Hf": 0.44}, "Ta": {"effective_coordination_number": 5.27, "oxygen_bond_angstrom": 1.953, "share_of_its_oxygens_on_Si": 0.35, "share_of_its_oxygens_on_Hf": 0.46}}, "Si_O_Si_bridges": 41, "oxygens_on_one_Si": 14, "O_O_bonds": 0}, "structure_from_the_learned_potentials": {"cell_angstrom": [10.5, 10.5, 30.0], "elements": "O O O Si O Si Si Si O O O O O O Si O Si Si O O O O O O Si O Si O O Si Si Si O Si O O O Si Si O O O O O O O O Si O O O Si O Si O O O O O O Si O Si O Si O Si O Si O Si O O O O O O O Hf O O O O O O Hf Hf Hf O Hf O Hf O O Hf O O O O O O O O O O Hf O O Hf O O O O Hf O Hf Hf O O O O Hf O Hf O O Hf O O O Hf Hf O O Hf Hf Hf Hf O Hf Hf O O Hf Ta Al O O O O O Ta O O O Ta O O O O Ta O O O O Al Ta O Ta O", "tags": "10100011111111100111100011000101010111110011101110101110000000100111000011211211212212221111122212121121122211221111222221211221111121222221222111111111111111111111111111", "positions_angstrom": [[5.494, 7.262, 11.974], [4.009, 0.845, 6.062], [1.717, 1.626, 12.285], [4.506, 9.771, 6.177], [3.148, 3.468, 6.529], [2.521, 4.906, 7.126], [3.497, 4.801, 10.045], [9.248, 2.984, 9.563], [7.113, 6.131, 15.26], [7.342, 2.748, 13.279], [9.644, 2.003, 12.574], [0.29, 10.08, 11.624], [2.367, 5.618, 10.862], [0.465, 5.0, 15.259], [7.25, 9.882, 17.134], [4.399, 2.02, 8.422], [7.486, 9.611, 6.368], [3.816, 1.783, 9.982], [2.617, 9.661, 12.6], [2.74, 0.544, 10.272], [8.356, 10.17, 13.652], [7.993, 0.663, 6.227], [10.472, 0.589, 6.612], [8.596, 8.468, 5.954], [6.027, 0.303, 11.389], [7.493, 6.301, 10.734], [9.773, 7.464, 6.51], [3.448, 8.718, 5.466], [9.188, 4.302, 8.639], [1.816, 0.16, 11.603], [3.411, 1.947, 7.125], [8.862, 7.006, 11.17], [0.634, 7.739, 5.621], [0.509, 2.64, 11.991], [2.069, 1.305, 7.783], [1.197, 7.9, 10.234], [1.202, 6.892, 12.825], [6.863, 9.903, 14.131], [1.502, 3.992, 14.483], [8.143, 3.161, 10.724], [2.666, 6.396, 6.418], [0.243, 10.16, 9.007], [9.085, 8.378, 10.298], [3.209, 3.242, 10.361], [0.962, 3.869, 12.964], [9.349, 5.873, 6.437], [5.844, 9.714, 10.199], [1.148, 6.584, 11.221], [10.129, 5.996, 10.964], [8.902, 1.745, 8.505], [5.049, 1.525, 10.994], [9.834, 4.478, 7.151], [5.009, 5.237, 10.428], [8.137, 2.164, 12.012], [0.184, 2.887, 10.393], [1.863, 9.152, 7.306], [10.144, 7.732, 8.087], [6.03, 9.548, 5.596], [9.42, 3.087, 6.346], [0.948, 4.583, 7.3], [9.185, 1.55, 6.905], [3.348, 5.159, 8.483], [5.891, 6.592, 10.541], [7.209, 9.273, 7.931], [2.166, 7.961, 6.192], [3.765, 9.799, 19.12], [10.447, 8.606, 9.427], [7.568, 0.798, 11.363], [1.078, 0.036, 7.667], [4.611, 9.432, 7.775], [5.838, 8.989, 8.729], [5.655, 7.423, 9.118], [3.48, 1.055, 17.286], [6.305, 10.365, 18.41], [1.606, 4.352, 24.482], [2.907, 4.708, 14.705], [9.678, 5.928, 19.031], [4.045, 0.843, 24.532], [9.681, 1.083, 18.83], [3.121, 5.763, 19.951], [1.641, 2.605, 22.525], [8.78, 3.833, 16.125], [1.605, 0.852, 24.478], [6.858, 7.846, 24.483], [0.319, 1.152, 20.617], [5.482, 4.346, 23.009], [0.234, 4.348, 23.006], [8.151, 6.095, 24.106], [8.416, 2.607, 18.54], [7.215, 2.748, 20.407], [4.82, 6.234, 15.859], [4.433, 4.349, 19.252], [3.305, 2.513, 19.657], [4.048, 4.345, 24.533], [5.482, 0.844, 23.01], [9.295, 0.848, 24.534], [10.38, 7.422, 20.942], [1.643, 9.596, 22.524], [5.804, 10.399, 12.967], [9.298, 4.347, 24.532], [6.969, 8.26, 17.2], [7.864, 7.974, 20.072], [9.614, 2.6, 22.716], [0.697, 2.873, 18.477], [7.553, 5.24, 17.771], [8.149, 9.594, 24.108], [9.619, 9.6, 22.719], [4.366, 2.594, 22.719], [6.93, 9.611, 20.435], [1.917, 8.112, 19.287], [6.892, 6.097, 22.523], [9.617, 6.097, 22.713], [8.237, 4.324, 20.749], [4.72, 1.053, 18.989], [5.33, 8.213, 20.74], [9.81, 5.332, 17.086], [8.148, 2.597, 24.109], [4.367, 9.594, 22.716], [6.894, 9.591, 22.525], [6.857, 4.349, 24.479], [1.607, 7.845, 24.476], [2.783, 5.976, 16.301], [1.643, 6.093, 22.52], [1.089, 6.32, 19.779], [9.463, 6.94, 16.004], [4.368, 6.094, 22.716], [0.231, 0.85, 23.009], [5.605, 0.91, 20.796], [3.18, 3.911, 17.435], [5.533, 4.079, 20.845], [2.437, 9.561, 17.616], [1.454, 2.727, 20.463], [9.299, 7.845, 24.529], [8.964, 5.322, 13.75], [0.234, 7.846, 23.004], [5.486, 7.844, 23.009], [2.898, 6.094, 24.105], [2.897, 2.596, 24.107], [4.047, 7.844, 24.533], [3.936, 7.626, 19.405], [2.899, 9.593, 24.107], [6.891, 2.595, 22.526], [6.854, 0.845, 24.479], [8.652, 6.3, 20.728], [2.086, 2.359, 17.224], [7.397, 3.443, 17.318], [6.741, 10.462, 15.699], [0.218, 8.818, 14.138], [0.621, 4.451, 20.848], [6.364, 3.503, 15.882], [1.278, 5.742, 17.731], [2.212, 8.616, 14.146], [2.614, 9.68, 15.59], [8.204, 0.758, 20.307], [5.2, 6.098, 18.516], [6.398, 6.508, 16.956], [9.046, 7.671, 12.687], [8.732, 10.302, 17.592], [1.0, 0.505, 17.791], [5.902, 2.861, 18.591], [10.178, 6.701, 14.27], [3.726, 7.476, 13.953], [5.958, 5.006, 13.439], [1.521, 7.192, 15.363], [6.476, 8.338, 14.313], [9.682, 9.432, 12.835], [5.491, 6.802, 13.861], [1.492, 2.632, 15.47], [7.402, 4.229, 14.476], [3.474, 7.756, 17.379]]}, "structure_after_r2SCAN": {"cell_angstrom": [10.5, 10.5, 30.0], "elements": "O O O Si O Si Si Si O O O O O O Si O Si Si O O O O O O Si O Si O O Si Si Si O Si O O O Si Si O O O O O O O O Si O O O Si O Si O O O O O O Si O Si O Si O Si O Si O Si O O O O O O O Hf O O O O O O Hf Hf Hf O Hf O Hf O O Hf O O O O O O O O O O Hf O O Hf O O O O Hf O Hf Hf O O O O Hf O Hf O O Hf O O O Hf Hf O O Hf Hf Hf Hf O Hf Hf O O Hf Ta Al O O O O O Ta O O O Ta O O O O Ta O O O O Al Ta O Ta O", "tags": "10100011111111100111100011000101010111110011101110101110000000100111000011211211212212221111122212121121122211221111222221211221111121222221222111111111111111111111111111", "positions_angstrom": [[5.395, 7.364, 11.903], [4.009, 0.845, 6.062], [1.674, 1.651, 12.279], [4.506, 9.771, 6.177], [3.148, 3.468, 6.529], [2.521, 4.906, 7.126], [3.467, 4.823, 10.048], [9.236, 2.983, 9.545], [7.019, 6.258, 15.108], [7.268, 2.794, 13.206], [9.606, 2.056, 12.562], [0.224, 10.16, 11.552], [2.334, 5.654, 10.839], [0.366, 5.098, 15.14], [7.143, 10.094, 16.984], [4.399, 2.02, 8.422], [7.486, 9.611, 6.368], [3.788, 1.827, 9.96], [2.565, 9.662, 12.466], [2.708, 0.601, 10.237], [8.26, 10.21, 13.556], [7.993, 0.663, 6.227], [10.472, 0.589, 6.612], [8.596, 8.468, 5.954], [6.003, 0.369, 11.316], [7.438, 6.306, 10.745], [9.773, 7.464, 6.51], [3.448, 8.718, 5.466], [9.188, 4.302, 8.639], [1.763, 0.21, 11.538], [3.411, 1.947, 7.125], [8.812, 7.024, 11.122], [0.634, 7.739, 5.621], [0.475, 2.666, 11.954], [2.069, 1.305, 7.783], [1.167, 7.928, 10.219], [1.13, 6.934, 12.779], [6.761, 9.993, 14.034], [1.438, 4.144, 14.348], [8.132, 3.206, 10.697], [2.666, 6.396, 6.418], [0.243, 10.16, 9.007], [9.034, 8.399, 10.251], [3.157, 3.269, 10.347], [0.92, 3.957, 12.833], [9.349, 5.873, 6.437], [5.826, 9.754, 10.162], [1.104, 6.606, 11.186], [10.085, 6.027, 10.909], [8.902, 1.745, 8.505], [5.038, 1.599, 10.946], [9.834, 4.478, 7.151], [4.973, 5.247, 10.444], [8.105, 2.207, 11.976], [0.174, 2.861, 10.352], [1.863, 9.152, 7.306], [10.144, 7.732, 8.087], [6.03, 9.548, 5.596], [9.42, 3.087, 6.346], [0.948, 4.583, 7.3], [9.185, 1.55, 6.905], [3.348, 5.159, 8.483], [5.845, 6.606, 10.536], [7.209, 9.273, 7.931], [2.166, 7.961, 6.192], [3.685, 10.022, 18.881], [10.418, 8.62, 9.414], [7.551, 0.845, 11.299], [1.078, 0.036, 7.667], [4.611, 9.432, 7.775], [5.838, 8.989, 8.729], [5.655, 7.423, 9.118], [3.348, 1.277, 17.067], [6.181, 10.65, 18.208], [1.368, 4.697, 24.252], [2.816, 4.905, 14.557], [9.52, 6.223, 18.846], [3.807, 1.188, 24.302], [9.515, 1.351, 18.666], [2.958, 6.022, 19.748], [1.403, 2.95, 22.296], [8.632, 3.976, 15.976], [1.367, 1.197, 24.249], [6.62, 8.191, 24.253], [0.128, 1.495, 20.434], [5.245, 4.691, 22.779], [-0.003, 4.694, 22.777], [7.913, 6.44, 23.877], [8.263, 2.869, 18.387], [7.024, 3.053, 20.213], [4.753, 6.331, 15.782], [4.255, 4.619, 19.037], [3.089, 2.757, 19.39], [3.81, 4.69, 24.303], [5.244, 1.189, 22.78], [9.058, 1.193, 24.305], [10.184, 7.769, 20.711], [1.405, 9.942, 22.295], [5.72, 10.486, 12.875], [9.061, 4.692, 24.303], [6.887, 8.479, 17.072], [7.649, 8.277, 19.858], [9.376, 2.945, 22.487], [0.482, 3.178, 18.242], [7.425, 5.407, 17.628], [7.911, 9.94, 23.878], [9.381, 9.945, 22.489], [4.128, 2.94, 22.49], [6.75, 9.928, 20.237], [1.786, 8.393, 19.07], [6.655, 6.442, 22.294], [9.379, 6.442, 22.484], [8.008, 4.654, 20.539], [4.564, 1.313, 18.752], [5.146, 8.508, 20.565], [9.72, 5.41, 17.001], [7.91, 2.942, 23.88], [4.13, 9.939, 22.487], [6.656, 9.936, 22.296], [6.62, 4.694, 24.25], [1.369, 8.19, 24.246], [2.701, 6.15, 16.182], [1.406, 6.438, 22.291], [0.921, 6.633, 19.604], [9.346, 7.016, 15.91], [4.13, 6.44, 22.487], [-0.006, 1.195, 22.78], [5.408, 1.216, 20.575], [3.03, 4.164, 17.232], [5.315, 4.365, 20.636], [2.295, 9.78, 17.445], [1.259, 3.06, 20.236], [9.061, 8.19, 24.299], [8.877, 5.391, 13.618], [-0.003, 8.191, 22.775], [5.248, 8.189, 22.78], [2.661, 6.439, 23.875], [2.66, 2.941, 23.878], [3.81, 8.189, 24.303], [3.818, 7.869, 19.204], [2.661, 9.938, 23.877], [6.653, 2.94, 22.297], [6.617, 1.19, 24.25], [8.457, 6.617, 20.502], [1.949, 2.567, 17.072], [7.227, 3.63, 17.145], [6.627, 10.644, 15.548], [0.11, 8.903, 14.026], [0.414, 4.769, 20.629], [6.215, 3.642, 15.715], [1.154, 5.963, 17.604], [2.094, 8.706, 14.044], [2.429, 9.868, 15.425], [8.033, 1.042, 20.137], [5.101, 6.358, 18.372], [6.341, 6.708, 16.808], [8.971, 7.731, 12.616], [8.623, 10.534, 17.433], [0.897, 0.79, 17.678], [5.746, 3.128, 18.396], [10.072, 6.799, 14.189], [3.615, 7.562, 13.946], [5.855, 5.11, 13.305], [1.374, 7.313, 15.275], [6.344, 8.446, 14.256], [9.586, 9.507, 12.723], [5.383, 6.886, 13.784], [1.421, 2.77, 15.301], [7.31, 4.333, 14.332], [3.368, 7.975, 17.184]]}, "run_times": ["melt and quench of 2 cells with the learned potential PET-MAD, 64 runs (170 atoms): 2,696 to 5,265 s each on 4 vCPUs (AMD EPYC, Intel Xeon).", "r²SCAN relaxation, 128 runs (170 atoms): 122 to 1,030 s each on 16 vCPUs (AMD EPYC, Intel Xeon).", "HSE06 single point, 4 runs (170 atoms): 577 to 1,175 s each on 16 vCPUs (Intel Xeon)."]}